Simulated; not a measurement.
{"formula": "LaZnAsO", "space_group": "R-3m", "property": "surface energy and band edges", "of": {"face": "(1 0 -1 1)", "termination": "Zn, with As at 1.09 Å and O at 1.77 Å beneath it as cut"}, "method": {"name": "r²SCAN on a slab, with HSE06 for the band edges that are marked so", "program": "dft", "known_error": "In our tests on ten faces, ionisation energies were on average 0.4 eV off in HSE06 and 0.8 in r²SCAN, and up to 1.1 and 1.7 too low (MgO), and seven faces' affinities 0.3 and 0.4 eV off on average, and up to 0.9 and 1.2; the surface energy is untested."}, "notes": ["The band edges are the crystal's own, and leave out the face's states in the gap.", "The cut isn't flat, but goes round some atoms.", "The cut breaks 9.1 Zn–As (2.48 to 2.61 Å), 4.5 La–As (3.20 Å) and 4.5 La–O (2.45 Å) bonds per nm², besides 9.1 Zn–Zn (3.01 Å) contacts, for the two new faces together.", "The slab is bare and stoichiometric. A learned potential (PET-OMat) chose its cut and starting positions, from which r²SCAN relaxed it, with its middle held. A reconstruction may have been missed.", "The remaining notes are on the crystal's structure and ground state.", "The gap in r²SCAN is typically 20 to 30% too narrow, by our tests."], "caution": "Some of these results are doubtful; see the notes after them.", "values": {"surface_energy_J_per_m2": 0.92, "ionisation_energy_eV": 3.92, "electron_affinity_eV": 2.67, "ionisation_energy_hse06_eV": 4.06, "electron_affinity_hse06_eV": 2.4, "gap_at_face_eV": 0.68, "empty_surface_states_below_conduction_bottom_eV": 0.57, "tensile_surface_stress_averaged_over_directions_N_per_m": 0.3, "outer_atoms_move_out_from_slab_middle_A": {"Zn": -1.3}}, "structure": {"cell": {"a": 4.102, "c": 32.097}, "sites": [["La", "6c", 0, 0, 0.1196], ["Zn", "6c", 0, 0, 0.3044], ["As", "6c", 0, 0, 0.3857], ["O", "6c", 0, 0, 0.1941]], "relaxed_in": "r²SCAN", "starting_structure": "a calculated one from the Alexandria database", "slab": {"atoms": 40, "thickness_A": 17.7, "surface_cell": {"a": 4.1, "b": 10.96, "gamma": 100.8}}}, "ground_state": {"method": "r²SCAN", "program": "dft", "energy_above_hull_meV_per_atom": 27, "magnetic_order": "none"}, "notes_on_the_results": {"notes": ["Relaxing moves Zn atoms by up to 1.3 Å, so the values are of a face that has rearranged, and may no longer end as it was cut.", "The remaining notes are on the crystal's structure and ground state.", "The crystal lies 27 meV per atom above another structure of this formula, one from the Materials Project in space group P4/nmm."]}, "run_times": {"this_property": ["The learned potential PET-OMat, first guess at the structure, which DFT may not use (8 atoms): 10 s on 4 vCPUs (AMD EPYC).", "The learned potential PET-OMat, screening and relaxations of candidate slabs, 3 runs (at most 128 atoms): from 46 s (1 face) to 3.4 min (13 faces) on 16 vCPUs (AMD EPYC), summing to 5.7 min.", "r²SCAN relaxation in a fixed cell, 2 runs (16 k-points, cell with vacuum): 13 s (16 atoms, 3 steps) and 18 s (8 atoms, 5 steps) on 4 vCPUs (Intel Xeon).", "r²SCAN relaxation in a fixed cell, 4 runs (cell with vacuum): from 20 s (32 atoms, 8 k-points, 6 steps) to 95 s (40 atoms, 18 k-points, 6 steps) on 16 vCPUs, summing to 3.6 min.", "r²SCAN single point, 9 runs: from 6 s (8 atoms, 9 k-points, cell with vacuum) to 44 s (32 atoms, 10 k-points, cell with vacuum) on 4 vCPUs (Intel Xeon), summing to 2.9 min.", "r²SCAN single point, 3 runs (cell with vacuum): from 13 s (24 atoms, 21 k-points) to 38 s (40 atoms, 21 k-points) on 16 vCPUs, summing to 84 s.", "r²SCAN single point with band energies, 3 runs: from 6 s (8 atoms, 50 k-points, bands at 1 k-point) to 21 s (16 atoms, 25 k-points, bands at 16 k-points, cell with vacuum) on 4 vCPUs (Intel Xeon), summing to 36 s.", "r²SCAN single point with band energies, 2 runs (cell with vacuum): 39 s (48 atoms, 10 k-points, bands at 21 k-points) and 86 s (40 atoms, 21 k-points, bands at 24 k-points) on 16 vCPUs.", "HSE06 single point with band energies (8 atoms, 98 k-points, bands at 2 k-points): 15 s on 16 vCPUs (AMD EPYC).", "HSE06 single point, 3 runs (cell with vacuum): from 14 s (8 atoms, 9 k-points) to 91 s (32 atoms, 6 k-points) on 16 vCPUs, summing to 2.9 min.", "Together these used 4.5 vCPU-hours.", "These runs were for 3 cuts of its faces together."]}}